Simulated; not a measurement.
{"formula": "Ba2SiTe4", "space_group": "P2_1/m", "property": "Raman spectrum", "method": {"name": "harmonic modes at Γ, from force constants by displacements in r²SCAN+rVV10, and Born charges and Raman tensors by perturbation theory in r²SCAN, with Placzek's formula for a powder's areas at 532 nm and 300 K, off resonance", "program": "The DFT code, with our own scripts for the modes, their symmetries and their areas", "known_error": "In our tests on 40 insulators, half of 110 measured Raman lines were met within 1.4%, and nine in ten within 7%; the line of largest area was the one that is measured strongest in 8 of 10 crystals (whose spectra we took from memory), and no efficiency was set against a measured one."}, "notes": ["Strongest means of largest area. Widths aren't calculated, and a narrow line may stand taller.", "Only a few kinds of bond are examined in naming a mode's motion, so it may also stretch others.", "The values leave out spin–orbit coupling.", "The remaining notes are on the crystal's structure and ground state.", "The gap in r²SCAN+rVV10 is typically 20 to 30% too narrow, by our tests.", "With spin–orbit coupling a gap in r²SCAN+rVV10 is usually too narrow, so it needn't be nearer the real one than the gap without."], "caution": "Some of these results are doubtful; see the notes after them.", "values": {"lines_allowed_by_symmetry": 21, "strongest_line_cm-1": 159, "strongest_line_percent_of_area": 46, "strongest_line_efficiency_1e-9_per_cm_per_sr": 4200, "total_efficiency_1e-9_per_cm_per_sr": 9100, "lines": [{"frequency_cm-1": 28, "symmetry": "Bg", "area_percent_of_strongest": null, "kinetic_energy_and_motion": "Ba 52%, Te 48%"}, {"frequency_cm-1": 34, "symmetry": "Ag", "area_percent_of_strongest": null, "kinetic_energy_and_motion": "Te 55%, Ba 43%"}, {"frequency_cm-1": 39, "symmetry": "Bg", "area_percent_of_strongest": null, "kinetic_energy_and_motion": "Te 95%"}, {"frequency_cm-1": 50, "symmetry": "Bg", "area_percent_of_strongest": 4, "kinetic_energy_and_motion": "Te 78%, Ba 20%"}, {"frequency_cm-1": 53, "symmetry": "Ag", "area_percent_of_strongest": 5, "kinetic_energy_and_motion": "Te 65%, Ba 31%; shifts SiTe₄ groups"}, {"frequency_cm-1": 61, "symmetry": "Ag", "area_percent_of_strongest": 6, "kinetic_energy_and_motion": "Te 61%, Ba 37%"}, {"frequency_cm-1": 63, "symmetry": "Bg", "area_percent_of_strongest": 4, "kinetic_energy_and_motion": "Ba 85%"}, {"frequency_cm-1": 67, "symmetry": "Ag", "area_percent_of_strongest": 7, "kinetic_energy_and_motion": "Ba 61%, Te 39%"}, {"frequency_cm-1": 71, "symmetry": "Bg", "area_percent_of_strongest": 2, "kinetic_energy_and_motion": "Te 83%"}, {"frequency_cm-1": 75, "symmetry": "Ag", "area_percent_of_strongest": 4, "kinetic_energy_and_motion": "Te 72%, Ba 24%"}, {"frequency_cm-1": 81, "symmetry": "Ag", "area_percent_of_strongest": 2, "kinetic_energy_and_motion": "Ba 56%, Te 42%"}, {"frequency_cm-1": 84, "symmetry": "Bg", "area_percent_of_strongest": 2, "kinetic_energy_and_motion": "Te 97%; bends SiTe₄ groups"}, {"frequency_cm-1": 85, "symmetry": "Ag", "area_percent_of_strongest": 8, "kinetic_energy_and_motion": "Ba 65%, Te 33%"}, {"frequency_cm-1": 98, "symmetry": "Bg", "area_percent_of_strongest": 10, "kinetic_energy_and_motion": "Te 74%, Ba 26%"}, {"frequency_cm-1": 101, "symmetry": "Ag", "area_percent_of_strongest": 9, "kinetic_energy_and_motion": "Te 60%, Ba 38%"}, {"frequency_cm-1": 113, "symmetry": "Ag", "area_percent_of_strongest": 16, "kinetic_energy_and_motion": "Te 84%; bends SiTe₄ groups"}, {"frequency_cm-1": 126, "symmetry": "Ag", "area_percent_of_strongest": 25, "kinetic_energy_and_motion": "Te 70%, Ba 29%; bends SiTe₄ groups"}, {"frequency_cm-1": 159, "symmetry": "Ag", "area_percent_of_strongest": 100, "kinetic_energy_and_motion": "Te 99%; stretches Si–Te symmetrically"}, {"frequency_cm-1": 346, "symmetry": "Ag", "area_percent_of_strongest": "<1", "kinetic_energy_and_motion": "Si 89%; stretches Si–Te antisymmetrically"}, {"frequency_cm-1": 357, "symmetry": "Bg", "area_percent_of_strongest": "<1", "kinetic_energy_and_motion": "Si 88%; stretches Si–Te antisymmetrically"}, {"frequency_cm-1": 361, "symmetry": "Ag", "area_percent_of_strongest": 12, "kinetic_energy_and_motion": "Si 89%; stretches Si–Te antisymmetrically"}], "optical_modes_by_where_symmetry_allows_them": {"Raman": "13Ag + 8Bg", "infrared": "7Au + 11Bu"}, "mean_electronic_permittivity": 6.48}, "structure": {"cell": {"a": 7.491, "b": 7.601, "c": 9.634, "beta": 108.84}, "sites": [["Ba", "2e", 0.2176, 0.25, 0.0497], ["Ba", "2e", 0.2785, 0.25, 0.575], ["Si", "2e", 0.7911, 0.25, 0.2077], ["Te", "2e", 0.5924, 0.25, 0.3738], ["Te", "2e", 0.6257, 0.25, 0.9354], ["Te", "4f", 0.0093, 0.5076, 0.2702]], "relaxed_in": "r²SCAN+rVV10", "starting_structure": "a calculated one from the Materials Project"}, "ground_state": {"method": "r²SCAN+rVV10", "program": "dft", "energy_above_hull_meV_per_atom": 3, "magnetic_order": "none"}, "notes_on_the_results": {"notes": ["Its lines under 50 cm⁻¹ aren't counted among the strongest, in the shares or in the efficiencies. They lie close to the laser's own line, and their areas go nearly as the inverse square of an unsure frequency. As calculated, and in percent of the strongest line above 50 cm⁻¹, those areas are 3 at 28, 3 at 34 and 3 at 39 cm⁻¹.", "In the vibration at 159 cm⁻¹, with the largest move of an atom taken as 0.1 Å, the first-order changes of length include +0.08 to +0.11 Å for Si–Te (2.50 to 2.51 Å long) and −0.10 to +0.04 Å for Ba–Te (3.46 to 3.97 Å long, and changing most at 3.60).", "For the three strongest lines above 50 cm⁻¹, the sites with at least 15% of the kinetic energy are: Te3 (47%), Te1 (26%) and Te2 (26%) in the Ag line at 159 cm⁻¹; Te3 (51%), Te1 (16%) and Ba1 (15%) in the Ag line at 126 cm⁻¹; Te3 (58%) and Te2 (18%) in the Ag line at 113 cm⁻¹. An element's sites are numbered in the structure's order.", "With a least direct gap of only 1.44 eV in r²SCAN+rVV10, the Raman strengths are rough, and in our test a gap of 1.2 eV gave ZnO the wrong strongest line. They grow fast as a gap narrows, so any error in the gap shows in them, and a laser of 2.33 eV that is near the real gap, or above it, gives other strengths, by resonance.", "The lowest frequency is too near zero to tell whether the crystal would distort, since for such a vibration a real one under 20 cm⁻¹ can't be told from an imaginary one.", "The polar mode at 9 cm⁻¹ is so soft that a small error in the forces would move it far.", "In its harmonic spectrum, by frozen waves, a mode at Γ or on the zone's boundary is too soft, beside the calculation's noise, to be sure of its frequency or that it's real.", "The remaining notes are on the crystal's structure and ground state.", "Learned potentials relaxed some other structures of this formula and put them higher, and DFT didn't calculate them, so one may still be lower."]}, "run_times": {"this_property": ["r²SCAN+rVV10 finite-difference Γ-point phonons with their ground state, 2 runs (14 atoms): 3.2 min (54 k-points) and 9.5 min (180 k-points) on 16 vCPUs (AMD EPYC).", "r²SCAN DFPT permittivity and Born charges with their ground state (14 atoms, 54 k-points, further k-points of its own for the field's response): 2.3 min on 16 vCPUs (AMD EPYC).", "r²SCAN DFPT Raman tensors and χ⁽²⁾ with their ground state (14 atoms, 3×3×3 k-mesh, 210-point k-mesh for the density and further k-points of its own for the field's response): 42 min on 16 vCPUs (AMD EPYC).", "Together these used 15 vCPU-hours."]}}